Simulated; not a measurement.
{"fragment": "Rh(C2H4)2(acac)", "formula": "RhC9H15O2", "covered_by": "NH*, 14 in the cell, or 7.9 a nm²", "abbreviations": {"acac": "acetylacetonate, C5H7O2"}, "face": "Rh(211)", "about": "Part of a network of reactions for the thermal atomic layer deposition of Rh on itself. The slab was cut from the crystal at rev-vdW-DF2's lattice (a = 3.811 Å), and is 8.4 Å thick, with its lowest 50% of atoms held. It has (111) terraces three atoms wide, between (100) steps. In rev-vdW-DF2's tests of this slab with Cl, CO and an adatom, a finer k-mesh than the energies' moved an energy of adsorption by up to 0.02 eV (1.3%), a wider cell (where the site was the same) by 0.006 eV (0.4%), and more held layers by 0.03 eV (1.7%), where the percentages are of those energies' mean size. The clean slab has no moment in rev-vdW-DF2, but r²SCAN+rVV10 has a magnetic state that is 2 meV an atom lower, which isn't used.", "method": "Plane-wave PAW DFT in our DFT code. rev-vdW-DF2 made the structures and vibrations, from starts that learned potentials proposed, and r²SCAN+rVV10, optB88-vdW and RPBE are single points on those structures. optB88-vdW is close kin to rev-vdW-DF2, so their agreement shows little. RPBE has no dispersion, so it binds large fragments too weakly, to the slab and to each other. A star marks what is adsorbed. Energies are electronic, with no zero-point energy unless they say so. PET-MAD ran with D3 dispersion. The slab is Rh120, with its lowest 60 atoms held, in a cell of 1.78 nm² by 27.5 Å, with a dipole correction. Its k-mesh is 2×2 shifted for structures and 2×2 shifted for energies, which are extrapolated from a Gaussian smearing of 0.2 eV. Each energy had a search for lower electronic states. rev-vdW-DF2's also tested for a magnet, and the other methods have spin only where it found one. In a bond or a structure the slab's atoms are marked (s) and the layer's (l), and z is from the slab's highest atom under the layer alone. Atoms count as bonded within 1.22 times the sum of their covalent radii plus 0.1 Å, and hollows of different stacking aren't told apart. Wavenumbers are with the slab held still, so by the reduced mass the stretch of a bond to one of its atoms is too low, by up to about half where that atom is much the lighter. The layer is held still too, so the stretch of a heavy atom's bond to one of its light atoms can be several times too low. The layer's copies are spectators, and whatever the equation names is added to them. Every structure has that same count, which stay whole on the slab but are arranged anew, and its energy is taken against the layer alone, as its own search arranged it, which needn't be the lowest way. What is added can squeeze the spectators into the rest of a small cell, which can cost more than on a wide face at this coverage. Only a metal atom that is added, bare or in a complex, may bond to spectators, and not if one of its ligands is their like. Any other bond to one counts as another species, and so as another step. Whether such a layer would form, or last at a process's temperature, isn't tested here.", "the_layer_alone_in_rev-vdW-DF2": {"copies_by_their_bonds": {"N to 3 Rh": 10, "N to 4 Rh": 4}}, "known_errors": ["Against 9 binding energies of H, O and small molecules on Ru, Rh and Ir, derived from measurements, the mean absolute error was 0.33 eV (29% of the mean size) in rev-vdW-DF2, 0.49 (43%) in r²SCAN+rVV10, 0.33 (29%) in optB88-vdW and 0.29 (25%) in RPBE. In rev-vdW-DF2, all of them were too strong. RPBE's error is mostly that of NH₃ and two alkanes, which it binds too weakly or not at all. In rev-vdW-DF2, 7 differences between them of over 0.2 eV (0.61 on average) were 25% off, and 100% had the right sign. So rev-vdW-DF2 missed our pass mark (0.2 eV and 25%, with differences under 50% off and 85% right in sign). Trends between faces are barely tested. No measured case had a halogen, a precursor or a large ligand, or was on Mo or a compound.", "In all 26 whole reactions that were checked against tabulated enthalpies (of metal halides, carbonyls and RuO₄), all four methods put the way from the gaseous precursor to the film too far uphill, by a mean 1.6 to 1.9 eV a molecule (47% to 57% of the mean size). Their spread doesn't show this error, and how it's shared among the steps is unknown.", "That check is of clean faces. Among spectators only two values were checked, water's binding among O on Ru and CO's barrier to burning among O on Rh (with 0.44 of a layer, against the measured 0.5), and the mean absolute error was 0.18 eV (20% of the mean size) in rev-vdW-DF2, 0.33 (37%) in r²SCAN+rVV10, 0.18 (21%) in optB88-vdW and 0.27 (30%) in RPBE. These are too few for a pass.", "A lower arrangement may exist. A fragment that is no step's reactant has seldom had such a start.", "Of 161 random states and tops on covered faces, a search twice as long from another seed found one lower by over 0.1 eV for 29 (18%), by 1.12 eV at most, and only a higher one for 25. It found one for 1 of the 2 that had none.", "In 14 random cases with no spin in the narrower cells, VASP's r²SCAN+rVV10 gave the saddles' heights over their two ends within 0.008 eV of this program's on average (1.0% of their mean size), and 0.04 eV at worst."], "search": "The learned potential PET-MAD relaxed 56 starts, and then 120 changes to the lowest. The starts brought the free molecule down onto the layer or into a hole in it, or took its poses from the clean face, so a lower form may lie behind a barrier. Some were set aside, as two spectators came within bonding distance (3 starts). Another learned potential relaxed the lowest again. DFT relaxed 4 of the proposed structures.", "reaction": "Rh(C2H4)2(acac)(g) → Rh(C2H4)2(acac)*", "its_energy_eV": {"covered": {"rev-vdW-DF2": -1.24, "r²SCAN+rVV10": -1.56, "optB88-vdW": -1.45, "RPBE": 0.49, "range": "2.05 eV, 173% of their mean size (0.32 eV without RPBE)", "signs": "differ, but only by RPBE's"}, "clean": {"rev-vdW-DF2": -2.76, "r²SCAN+rVV10": -3.37, "optB88-vdW": -2.76, "RPBE": -0.04}}, "rise_from_the_clean_face_eV": {"rev-vdW-DF2": 1.52, "r²SCAN+rVV10": 1.81, "optB88-vdW": 1.31, "RPBE": 0.53, "range": "1.28 eV, 99% of their mean size (0.50 eV without RPBE)", "signs": "agree"}, "entrance": "PET-MAD pressed the molecule through the layer onto the slab and lifted it off in several ways, and DFT relaxed only the highest point of the lowest one or two, with the height of its centre held and springs that keep its bonds from stretching far, which can raise it. A point whose layer then moved by over 0.8 Å is passed over, so the easiest way in may be lower. It lay 3.0 Å from the slab, and at -0.44 eV against the free molecule in rev-vdW-DF2. So no clear barrier over the gas was seen, but the potential may hide one further in.", "in_rev-vdW-DF2": {"bonded": "it lies clear of the slab", "bonded_on_the_clean_face": "Rh to 2 Rh; C to 1 Rh (×3); H to 1 Rh; O to 1 Rh (×2)", "bonds_to_the_slab_Å": "none, and the nearest contact is 2.87 Å", "own_bonds_Å": {"Rh1–C2": 2.13, "Rh1–C5": 2.11, "C2–C5": 1.41, "Rh1–C8": 2.12, "Rh1–C11": 2.1, "C8–C11": 1.41, "C14–C18": 1.51, "Rh1–O19": 2.05, "C18–O19": 1.28, "C18–C20": 1.4, "C20–C22": 1.4, "C22–C23": 1.51, "Rh1–O27": 2.07, "C22–O27": 1.29}, "bader_charge_e": -0.07, "bader_charges_e": {"Rh1": 0.71, "C2": -0.08, "C5": -0.07, "C8": -0.09, "C11": -0.1, "C14": 0.01, "C18": 0.75, "O19": -1.1, "C20": -0.05, "C22": 0.74, "C23": -0.0, "O27": -1.11}, "work_function_eV": {"the_layer_alone": 3.48, "with_it": 3.52}, "wavenumbers_cm-1": "25 32 39 46 49 66 84 95 100 137 154 161 167 183 203 230 236 260 280 285 412 423 428 433 485 510 527 596 648 671 692 727 782 794 808 914 921 927 932 939 958 973 982 999 1008 1015 1020 1181 1185 1186 1215 1223 1253 1333 1348 1381 1411 1412 1417 1426 1428 1438 1484 1495 1511 1527 2901 2910 2966 2967 2996 3010 3013 3014 3029 3043 3049 3078 3094 3102 3102", "to_the_nearest_spectators_Å": ["H12–H(l) 2.07", "O27–H(l) 2.24", "H21–H(l) 2.29"], "structure_Å": "Rh1 0.00 0.00 3.48; C2 -1.45 1.54 3.72; H3 -1.25 2.42 3.12; H4 -2.44 1.10 3.56; C5 -0.79 1.30 4.94; H6 -0.05 2.01 5.31; H7 -1.26 0.68 5.71; C8 1.87 0.98 3.67; H9 1.94 1.64 4.54; H10 2.63 0.19 3.64; C11 1.22 1.40 2.50; H12 0.76 2.39 2.47; H13 1.45 0.97 1.51; C14 -2.90 -3.21 3.57; H15 -2.83 -4.25 3.93; H16 -3.63 -2.65 4.17; H17 -3.26 -3.24 2.52; C18 -1.56 -2.52 3.57; O19 -1.61 -1.24 3.70; C20 -0.40 -3.29 3.38; H21 -0.53 -4.37 3.39; C22 0.87 -2.82 3.05; C23 1.98 -3.80 2.79; H24 2.37 -3.67 1.77; H25 1.65 -4.84 2.91; H26 2.81 -3.59 3.49; O27 1.21 -1.58 2.91; H(l) 0.35 3.33 0.67; H(l) 1.36 -1.90 0.70; H(l) -1.78 -5.21 1.67"}, "notes": ["Rh(C2H4)2(acac)* is bound differently on the clean face (Rh to 2 Rh; C to 1 Rh (×3); H to 1 Rh; O to 1 Rh (×2)), so the two faces' values are of unlike states."], "run_times": ["a search for a fragment's layers with the learned potential PET-MAD (200 atoms): 6,459 s on 16 vCPUs (Intel Xeon).", "anneals by molecular dynamics, and relaxations with a learned potential, and not DFT (148 atoms): 104 s on one shared H100.", "relaxations with a learned potential, and not DFT, 2 runs (148 to 175 atoms): 1 to 2 s each on one shared H100.", "rev-vdW-DF2 relaxation of a slab in our DFT code, 8 runs (148 to 175 atoms): 178 to 1,820 s each on 16 vCPUs (AMD EPYC, Intel Xeon).", "rev-vdW-DF2 single point on a slab in our DFT code, with a search for lower electronic states, 7 runs (148 to 175 atoms): 95 to 2,444 s each on 16 vCPUs (AMD EPYC, Intel Xeon).", "a search for a fragment's poses with the learned potential PET-MAD (147 atoms): 2,095 s on 16 vCPUs (AMD EPYC).", "a search for a fragment's poses among spectators with the learned potential PET-MAD (175 atoms): 3,160 s on 16 vCPUs (Intel Xeon).", "r²SCAN+rVV10 single point on a slab in our DFT code, with a search for lower electronic states, 4 runs (148 to 175 atoms): 378 to 1,287 s each on 16 vCPUs (AMD EPYC, Intel Xeon).", "optB88-vdW single point on a slab in our DFT code, with a search for lower electronic states, 4 runs (148 to 175 atoms): 132 to 191 s each on 16 vCPUs (AMD EPYC, Intel Xeon).", "RPBE single point on a slab in our DFT code, with a search for lower electronic states, 4 runs (148 to 175 atoms): 86 to 213 s each on 16 vCPUs (AMD EPYC, Intel Xeon).", "rev-vdW-DF2 force constants of an adsorbate by finite differences in our DFT code, 5 runs (175 atoms): 2,227 to 5,858 s each on 16 vCPUs (AMD EPYC, Intel Xeon).", "rev-vdW-DF2 relaxation with a molecule's height held in our DFT code, with the learned potential PET-MAD choosing the steps, 2 runs (175 atoms): 853 to 1,840 s each on 16 vCPUs (AMD EPYC)."]}